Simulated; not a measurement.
{"formula": "Sn4Te3Se", "space_group": "Cmmm", "property": "Bader charges", "method": {"name": "r²SCAN+rVV10, with Bader's analysis of the density", "program": "our DFT code", "known_error": "In our tests on over 100 crystals, our DFT code's and VASP's mean charges of an element differed by 0.01 e in the median, and by about 0.3 e at most, in perchlorates, where our DFT code's match a calculation with all the electrons."}, "notes": ["A Bader charge is not an oxidation state: in a salt it's usually smaller, and in an alloy it also counts how the atoms share the space.", "Our own script averages the atoms' charges, and gives any maximum of the density on a bond between two like atoms of a non-metal or metalloid to those atoms.", "Electrons between the atoms, as in an electride, count as an atom's unless the density has a maximum there.", "The values leave out spin–orbit coupling."], "caution": "The crystal's structure or ground state is in some doubt; see the notes after the results.", "structure": {"cell": {"a": 8.828, "b": 12.493, "c": 4.419}, "sites": [["Sn", "4g", 0.239, 0, 0], ["Sn", "4j", 0, 0.2441, 0.5], ["Te", "2c", 0.5, 0, 0.5], ["Te", "4e", 0.25, 0.25, 0], ["Se", "2d", 0, 0, 0.5]], "relaxed_in": "r²SCAN+rVV10", "starting_structure": "a calculated one from the Alexandria database"}, "values": {"mean_charges_e": {"Sn": 0.74, "Te": -0.69, "Se": -0.9}, "mean_basin_volumes_Å3": {"Sn": 25.3, "Te": 37.0, "Se": 31.5}}, "ground_state": {"method": "r²SCAN+rVV10", "program": "our DFT code", "energy_above_hull_meV_per_atom": 23, "magnetic_order": "none"}, "notes_on_the_results": {"notes": ["The remaining notes are on the crystal's structure and ground state.", "The ground state's bands, in r²SCAN+rVV10, touch or overlap only slightly, and that functional can close a real gap."]}, "run_times": {"this_property": ["Our DFT code, r²SCAN+rVV10 single point with Bader charges (8 atoms, 384 k-points): 10 s on 16 vCPUs (AMD EPYC)."]}}